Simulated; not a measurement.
{"formula": "Au2(SeO3)2(SeO4)", "space_group": "Cmc2_1", "property": "surface energy and band edges", "of": {"face": "(1 0 0)", "termination": "half a plane of O, with half a plane of SeO2 at 1.33 Å, half a plane of O at 2.65 Å and O at 3.89 Å beneath it as cut"}, "method": {"name": "r²SCAN+rVV10 on a slab", "program": "dft"}, "notes": ["The cut isn't flat, but goes round some atoms.", "The cut breaks 3.8 Au–O (2.00 Å) bonds per nm², for the two new faces together.", "The slab is bare and stoichiometric. A learned potential (PET-OMat) chose its cut and starting positions, from which r²SCAN+rVV10 relaxed it, with its middle held.", "The values leave out spin–orbit coupling.", "The remaining notes are on the crystal's structure and ground state.", "In our tests on compounds of Rh, Ir, Pd, Pt or Au with oxygen or a halogen, the gap in r²SCAN+rVV10 was typically 30 to 50% narrower than HSE06's, which may itself be too wide."], "caution": "Some of these results are doubtful; see the notes after them.", "structure": {"cell": {"a": 16.738, "b": 6.293, "c": 8.269}, "sites": [["Au", "8b", 0.1597, 0.0324, 0], ["Se", "4a", 0, 0.1351, 0.6558], ["Se", "8b", 0.1605, 0.4587, 0.3785], ["O", "4a", 0, 0.2349, 0.476], ["O", "4a", 0, 0.2897, 0.8111], ["O", "8b", 0.0793, 0.0362, 0.1783], ["O", "8b", 0.1533, 0.3461, 0.0219], ["O", "8b", 0.1698, 0.2776, 0.535], ["O", "8b", 0.2402, 0.0287, 0.8212]], "relaxed_in": "r²SCAN+rVV10", "starting_structure": "a measured one from the Crystallography Open Database", "slab": {"atoms": 60, "thickness_A": 16.7, "surface_cell": {"a": 6.29, "b": 8.27, "gamma": 90.0}}}, "values": {"surface_energy_J_per_m2": null, "ionisation_energy_eV": null, "electron_affinity_eV": null}, "ground_state": {"method": "r²SCAN+rVV10", "program": "dft", "energy_above_hull_meV_per_atom": 8, "magnetic_order": "none"}, "notes_on_the_results": {"notes": ["More than 3.5 Å below the face, neighbouring atoms move 0.6 Å against each other as the slab relaxes, so it may no longer be a piece of this crystal. So its figures are unreliable, and none is given as a value."], "on_the_method": {"known_error": "None applies, since it gives no value."}}, "run_times": {"this_property": ["The learned potential PET-OMat, first guess at the structure, which DFT may not use (30 atoms): 10 s on 4 vCPUs (Intel Xeon).", "The learned potential PET-OMat, screening and relaxations of candidate slabs, 4 runs: from 4.2 min (at most 128 atoms, 1 face) to 8.6 min (at most 128 atoms, 12 faces) on 16 vCPUs, summing to 27 min.", "r²SCAN+rVV10 single point, 9 runs: from 12 s (30 atoms, 48 k-points) to 7.5 min (180 atoms, 28 k-points, cell with vacuum) on 16 vCPUs (AMD EPYC), summing to 20 min.", "r²SCAN+rVV10 single point (30 atoms, 648 k-points): 69 s on 16 vCPUs (AMD EPYC).", "r²SCAN+rVV10 single point (30 atoms, 36 k-points): 53 s on 4 vCPUs (Intel Xeon Platinum 8259CL).", "r²SCAN+rVV10 relaxation in a fixed cell, 4 runs (cell with vacuum): from 46 s (60 atoms, 6 k-points, 8 steps) to 8.6 min (180 atoms, 15 k-points, 7 steps) on 16 vCPUs (AMD EPYC), summing to 14 min.", "r²SCAN+rVV10 single point with band energies, 2 runs: 13 s (30 atoms, 48 k-points, bands at 1 k-point) and 14 min (180 atoms, 28 k-points, bands at 14 k-points, cell with vacuum) on 16 vCPUs (AMD EPYC).", "r²SCAN+rVV10 single point with band energies (30 atoms, 36 k-points, bands at 1 k-point): 33 s on 4 vCPUs (AMD EPYC).", "HSE06 single point (30 atoms, 48 k-points): 59 s on 32 vCPUs (AMD EPYC).", "HSE06 single point (120 atoms, 6 k-points, cell with vacuum): 16 min on 16 vCPUs (AMD EPYC).", "Together these used 25 vCPU-hours.", "These runs were for 3 cuts of its faces together."]}}